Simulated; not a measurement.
{"material": "Ni₂Si on diamond(110)", "family": "contacts to diamond", "design": {"semiconductor": "diamond", "face": "(110)", "contact": "Ni2Si", "termination": null}, "name": "Ni₂Si on diamond(110)", "semiconductor": "diamond", "semiconductor_face": "(110)", "contact": "Ni2Si", "contact_structure": "Co₂Si type", "contact_space_group": "Pnma", "spin": "none, so any magnetic order is left out", "terminating_element": null, "segregated_element": null, "method": "Periodic cells of alternating semiconductor and contact, each with two interfaces and its own orientation of the contact, which takes the strain. The learned potential PET-MAD chose each cell's endings and arrangement. Our DFT code then relaxed all but the semiconductor's middle in r²SCAN (PAW, 480 eV). A barrier joins r²SCAN's Fermi level to the bulk's HSE06 band edges through the electrostatic potential in that middle, with spin–orbit coupling in the valence edge. It and the interface energy are means of the cell's two interfaces. The interface energy is against the bulk semiconductor and the strained contact, whose strain energy is the learned potential's, at the chemical potentials given, which are in the middle of any range that is left free, and against the pure element for any added atoms. That with no reservoir has each cell at the potentials that favour it least, of those that the two crystals allow. A relaxation has settled once its forces are under 0.12 eV/Å and the next step promises under 0.03 eV, or once they are under 0.35 eV/Å and two steps have gained under 0.03 eV.", "check_against_measurements": {"summary": "This method failed its comparison with measurements on such contacts. Against published hole barriers of 38 contacts on bare or terminated diamond, it was 0.62 eV off (root mean square), and 0.31 eV too high on average. The difference between two contacts or terminations was 0.66 eV off, which ties with the 0.67 eV of predicting none. Compounds and interface energies are unchecked. That comparison came before terminated faces were made to keep their order, and a rerun of most of those cases was no better. The calculated gap is 5.30 eV, against a measured 5.47 (as quoted by Baumann and Nemanich, Journal of Applied Physics 83, 2072, 1998). So these values are this method's, and aren't known to be a real contact's.", "properties": {}}, "notes": ["every interface is clean and at 0 K; the search lets the outer 3 to 4 Å of each crystal mix, which for a reactive metal can take up most or all of the contact, as that may be only 11 Å thick", "the search is short and can miss the lowest arrangement, and the barriers have no image lowering or band bending", "the k-mesh is shifted to leave out the zone's centre, so states at a band's very edge aren't sampled; a negative barrier means that the Fermi level lies in the band, and its size is rough", "VASP supplied the band edges' small steps from the k-mesh to the true extrema, and the spin–orbit shift"], "electron_barrier_eV": 4.33, "hole_barrier_eV": 0.97, "hse06_band_gap_eV": 5.3, "interface_energy_J_per_m2": 4.33, "interface_energy_with_no_reservoir_J_per_m2": 4.56, "values_are": "means over the cells", "cells_without_a_result": 0, "barrier_standard_error_eV": 0.08, "barrier_standard_error_is": "from the 0.14 eV by which such a contact's cells usually scatter", "chemical_potentials_against_the_elements_eV": {"C": 0.0, "Ni": -0.4, "Si": -0.79}, "cells": [{"contact_face": "(010)", "contact_strains_percent": [2.1, 1.6], "area_angstrom2": 35.9, "formula": "C96Ni34Si18", "electron_barrier_eV": 4.28, "hole_barrier_eV": 1.01, "interface_energy_J_per_m2": 4.19, "k_mesh": [6, 4, 1], "largest_force_eV_per_angstrom": 0.303, "relaxation_settled": true, "thickest_mixed_layer_angstrom": 0.0, "contact_atoms": 52, "contact_atoms_over_3.6_angstrom_from_the_semiconductors": 34, "structure_from_the_learned_potential": {"lattice_angstrom": [[5.035, 0.0, 0.0], [0.0, 7.121, 0.0], [0.005, -1.471, 31.596]], "species": ["Ni", "Ni", "Si", "Si", "Ni", "Ni", "Ni", "Si", "Ni", "Ni", "Si", "C", "C", "C", "C", "C", "C", "C", "C", "C", "C", "C", "C", "C", "C", "C", "C", "C", "C", "C", "C", "C", "C", "C", "C", "C", "C", "C", "C", "C", "C", "C", "C", "C", "C", "C", "C", "C", "C", "C", "C", "C", "C", "C", "C", "C", "C", "C", "C", "C", "C", "C", "C", "C", "C", "C", "C", "C", "C", "C", "C", "C", "C", "C", "C", "C", "C", "C", "C", "C", "C", "C", "C", "C", "C", "C", "C", "C", "C", "C", "C", "C", "C", "C", "C", "C", "C", "C", "C", "C", "C", "C", "C", "C", "C", "C", "C", "Si", "Ni", "Ni", "Ni", "Si", "Ni", "Ni", "Si", "Si", "Ni", "Ni", "Ni", "Si", "Si", "Ni", "Ni", "Ni", "Si", "Ni", "Si", "Ni", "Ni", "Ni", "Ni", "Si", "Si", "Ni", "Ni", "Ni", "Si", "Ni", "Si", "Ni", "Ni", "Ni", "Ni", "Si", "Si", "Ni", "Ni", "Ni"], "cartesian_positions_angstrom": [[1.29, 0.786, -10.482], [3.188, 5.89, -10.426], [3.998, 1.038, -10.348], [1.465, 3.081, -10.315], [3.826, 3.419, -10.26], [0.652, 5.327, -10.149], [2.64, 1.814, -8.664], [2.103, 6.764, -8.681], [2.1, 4.228, -8.412], [0.043, 0.487, -8.347], [4.708, 4.106, -8.304], [2.534, 6.143, -6.943], [3.844, 5.314, -6.929], [5.0, 2.707, -6.941], [1.218, 1.842, -6.924], [3.759, 1.843, -6.927], [2.473, 2.679, -6.903], [0.03, 6.214, -6.899], [1.272, 5.321, -6.852], [3.76, 0.892, -5.704], [2.518, -0.0, -5.7], [1.252, 0.89, -5.699], [5.03, 7.131, -5.669], [2.507, 3.582, -5.652], [3.788, 4.447, -5.649], [1.248, 4.438, -5.642], [5.032, 3.557, -5.63], [2.516, 6.24, -4.418], [1.259, 1.778, -4.407], [2.515, 2.675, -4.408], [3.767, 1.778, -4.415], [3.774, 5.35, -4.401], [-0.005, 2.663, -4.4], [5.036, 6.242, -4.398], [1.259, 5.349, -4.402], [0.0, 0.0, -3.147], [3.777, 4.451, -3.147], [0.0, 3.561, -3.147], [3.777, 0.89, -3.147], [2.518, 0.0, -3.147], [1.259, 4.451, -3.147], [2.518, 3.561, -3.147], [1.259, 0.89, -3.147], [1.259, 1.78, -1.888], [0.0, 6.231, -1.888], [1.259, 5.341, -1.888], [0.0, 2.67, -1.888], [3.777, 1.78, -1.888], [2.518, 6.231, -1.888], [3.777, 5.341, -1.888], [2.518, 2.67, -1.888], [2.518, 3.561, -0.629], [1.259, 0.89, -0.629], [2.518, 0.0, -0.629], [1.259, 4.451, -0.629], [0.0, 3.561, -0.629], [3.777, 0.89, -0.629], [0.0, 0.0, -0.629], [3.777, 4.451, -0.629], [3.777, 5.341, 0.629], [2.518, 2.67, 0.629], [3.777, 1.78, 0.629], [2.518, 6.231, 0.629], [1.259, 5.341, 0.629], [0.0, 2.67, 0.629], [1.259, 1.78, 0.629], [0.0, 6.231, 0.629], [0.0, 0.0, 1.888], [3.777, 4.451, 1.888], [0.0, 3.561, 1.888], [3.777, 0.89, 1.888], [2.518, 0.0, 1.888], [1.259, 4.451, 1.888], [2.518, 3.561, 1.888], [1.259, 0.89, 1.888], [1.259, 1.78, 3.147], [0.0, 6.231, 3.147], [1.259, 5.341, 3.147], [0.0, 2.67, 3.147], [3.777, 1.78, 3.147], [2.518, 6.231, 3.147], [3.777, 5.341, 3.147], [2.518, 2.67, 3.147], [3.772, 4.444, 4.4], [2.518, 0.011, 4.413], [2.513, 3.549, 4.404], [1.254, 4.44, 4.41], [1.255, 0.895, 4.416], [3.783, 0.894, 4.415], [5.042, 0.006, 4.41], [5.031, 3.56, 4.422], [2.505, 6.227, 5.639], [3.766, 5.358, 5.644], [5.024, 6.217, 5.656], [1.26, 5.345, 5.654], [2.514, 2.665, 5.672], [1.248, 1.783, 5.705], [3.768, 1.789, 5.697], [0.006, 2.676, 5.7], [3.79, 4.466, 6.852], [4.976, 7.112, 6.909], [2.549, 3.574, 6.9], [3.724, 0.829, 6.917], [1.222, 0.825, 6.918], [1.331, 4.475, 6.927], [2.464, 7.086, 6.942], [0.02, 3.651, 6.948], [2.2, 5.682, 8.302], [2.572, 2.177, 8.345], [4.624, 5.565, 8.408], [0.129, 0.859, 8.668], [4.625, 3.025, 8.678], [3.176, 4.465, 10.149], [1.315, 6.372, 10.259], [3.988, 6.71, 10.31], [1.489, 1.634, 10.346], [0.675, 3.904, 10.423], [3.813, 1.886, 10.483], [2.744, 0.281, 12.155], [4.455, 3.211, 12.195], [1.975, 5.144, 12.104], [0.261, 0.867, 12.193], [4.654, 5.512, 12.157], [2.161, 2.836, 12.172], [4.038, 6.753, 13.98], [0.708, 3.861, 13.981], [1.526, 1.565, 13.985], [1.319, 6.37, 13.97], [3.816, 1.938, 13.986], [3.219, 4.468, 13.975], [2.756, 0.302, 15.803], [4.463, 3.192, 15.797], [1.947, 5.131, 15.799], [0.238, 0.9, 15.792], [4.678, 5.5, 15.793], [2.16, 2.822, 15.804], [4.043, 6.758, 17.609], [0.701, 3.856, 17.62], [1.519, 1.572, 17.615], [1.298, 6.386, 17.609], [3.836, 1.954, 17.627], [3.226, 4.462, 17.616], [2.777, 0.332, 19.401], [4.495, 3.177, 19.493], [1.936, 5.112, 19.401], [0.223, 0.918, 19.44], [4.679, 5.485, 19.424], [2.136, 2.81, 19.44]]}, "structure_relaxed_in_r2scan": {"lattice_angstrom": [[5.035, 0.0, 0.0], [0.0, 7.121, 0.0], [-0.007, -1.504, 31.6]], "species": ["Ni", "Ni", "Si", "Si", "Ni", "Ni", "Ni", "Si", "Ni", "Ni", "Si", "C", "C", "C", "C", "C", "C", "C", "C", "C", "C", "C", "C", "C", "C", "C", "C", "C", "C", "C", "C", "C", "C", "C", "C", "C", "C", "C", "C", "C", "C", "C", "C", "C", "C", "C", "C", "C", "C", "C", "C", "C", "C", "C", "C", "C", "C", "C", "C", "C", "C", "C", "C", "C", "C", "C", "C", "C", "C", "C", "C", "C", "C", "C", "C", "C", "C", "C", "C", "C", "C", "C", "C", "C", "C", "C", "C", "C", "C", "C", "C", "C", "C", "C", "C", "C", "C", "C", "C", "C", "C", "C", "C", "C", "C", "C", "C", "Si", "Ni", "Ni", "Ni", "Si", "Ni", "Ni", "Si", "Si", "Ni", "Ni", "Ni", "Si", "Si", "Ni", "Ni", "Ni", "Si", "Ni", "Si", "Ni", "Ni", "Ni", "Ni", "Si", "Si", "Ni", "Ni", "Ni", "Si", "Ni", "Si", "Ni", "Ni", "Ni", "Ni", "Si", "Si", "Ni", "Ni", "Ni"], "cartesian_positions_angstrom": [[1.329, 0.786, -10.493], [3.218, 5.966, -10.441], [4.106, 1.112, -10.329], [1.536, 3.085, -10.289], [3.882, 3.485, -10.268], [0.709, 5.318, -10.196], [2.699, 1.807, -8.703], [2.1, 6.775, -8.66], [2.194, 4.262, -8.42], [0.082, 0.549, -8.33], [4.766, 4.116, -8.279], [2.536, 6.145, -6.941], [3.849, 5.326, -6.938], [4.996, 2.702, -6.925], [1.207, 1.842, -6.904], [3.754, 1.837, -6.918], [2.476, 2.668, -6.912], [0.038, 6.238, -6.909], [1.269, 5.317, -6.869], [3.766, 0.886, -5.703], [2.52, -0.006, -5.705], [1.251, 0.888, -5.694], [5.037, 7.131, -5.671], [2.512, 3.585, -5.661], [3.789, 4.453, -5.658], [1.253, 4.443, -5.636], [5.032, 3.565, -5.628], [2.519, 6.238, -4.417], [1.261, 1.779, -4.409], [2.518, 2.665, -4.41], [3.772, 1.776, -4.412], [3.776, 5.346, -4.405], [-0.002, 2.661, -4.402], [5.03, 6.24, -4.404], [1.256, 5.353, -4.394], [0.0, 0.0, -3.147], [3.777, 4.451, -3.147], [0.0, 3.561, -3.147], [3.777, 0.89, -3.147], [2.518, 0.0, -3.147], [1.259, 4.451, -3.147], [2.518, 3.561, -3.147], [1.259, 0.89, -3.147], [1.259, 1.78, -1.888], [0.0, 6.231, -1.888], [1.259, 5.341, -1.888], [0.0, 2.67, -1.888], [3.777, 1.78, -1.888], [2.518, 6.231, -1.888], [3.777, 5.341, -1.888], [2.518, 2.67, -1.888], [2.518, 3.561, -0.629], [1.259, 0.89, -0.629], [2.518, 0.0, -0.629], [1.259, 4.451, -0.629], [0.0, 3.561, -0.629], [3.777, 0.89, -0.629], [0.0, 0.0, -0.629], [3.777, 4.451, -0.629], [3.777, 5.341, 0.629], [2.518, 2.67, 0.629], [3.777, 1.78, 0.629], [2.518, 6.231, 0.629], [1.259, 5.341, 0.629], [0.0, 2.67, 0.629], [1.259, 1.78, 0.629], [0.0, 6.231, 0.629], [0.0, 0.0, 1.888], [3.777, 4.451, 1.888], [0.0, 3.561, 1.888], [3.777, 0.89, 1.888], [2.518, 0.0, 1.888], [1.259, 4.451, 1.888], [2.518, 3.561, 1.888], [1.259, 0.89, 1.888], [1.259, 1.78, 3.147], [0.0, 6.231, 3.147], [1.259, 5.341, 3.147], [0.0, 2.67, 3.147], [3.777, 1.78, 3.147], [2.518, 6.231, 3.147], [3.777, 5.341, 3.147], [2.518, 2.67, 3.147], [3.775, 4.446, 4.399], [2.521, 0.005, 4.409], [2.519, 3.553, 4.403], [1.261, 4.441, 4.403], [1.258, 0.889, 4.409], [3.783, 0.894, 4.413], [5.038, 0.002, 4.411], [5.034, 3.556, 4.414], [2.513, 6.224, 5.637], [3.772, 5.354, 5.641], [5.03, 6.21, 5.666], [1.269, 5.339, 5.654], [2.522, 2.665, 5.672], [1.254, 1.783, 5.699], [3.771, 1.786, 5.699], [0.009, 2.676, 5.7], [3.785, 4.478, 6.871], [4.997, 7.128, 6.914], [2.555, 3.558, 6.909], [3.727, 0.831, 6.908], [1.24, 0.836, 6.919], [1.326, 4.465, 6.935], [2.481, 7.093, 6.929], [0.013, 3.645, 6.94], [2.246, 5.676, 8.277], [2.597, 2.127, 8.332], [4.709, 5.531, 8.422], [0.182, 0.865, 8.705], [4.616, 3.018, 8.66], [3.225, 4.473, 10.197], [1.36, 6.305, 10.268], [4.051, 6.708, 10.29], [1.589, 1.554, 10.33], [0.699, 3.823, 10.442], [3.845, 1.885, 10.493], [2.788, 0.202, 12.159], [4.431, 3.232, 12.193], [1.953, 5.079, 12.109], [0.311, 0.896, 12.189], [4.681, 5.513, 12.151], [2.177, 2.78, 12.178], [4.115, 6.762, 13.974], [0.724, 3.787, 13.996], [1.596, 1.505, 13.987], [1.339, 6.322, 13.964], [3.851, 1.934, 13.986], [3.236, 4.494, 13.976], [2.794, 0.227, 15.794], [4.44, 3.208, 15.802], [1.922, 5.081, 15.798], [0.276, 0.94, 15.806], [4.705, 5.508, 15.793], [2.187, 2.781, 15.808], [4.112, 6.783, 17.614], [0.717, 3.794, 17.624], [1.596, 1.526, 17.627], [1.332, 6.354, 17.614], [3.854, 1.966, 17.635], [3.24, 4.501, 17.604], [2.826, 0.271, 19.411], [4.468, 3.208, 19.491], [1.91, 5.056, 19.407], [0.268, 0.964, 19.441], [4.692, 5.508, 19.423], [2.16, 2.775, 19.45]]}}, {"contact_face": "(100)", "contact_strains_percent": [2.1, 1.6], "area_angstrom2": 53.8, "formula": "C156Ni39Si21", "electron_barrier_eV": 4.29, "hole_barrier_eV": 1.01, "interface_energy_J_per_m2": 4.51, "k_mesh": [4, 4, 1], "largest_force_eV_per_angstrom": 0.232, "relaxation_settled": true, "thickest_mixed_layer_angstrom": 0.0, "contact_atoms": 60, "contact_atoms_over_3.6_angstrom_from_the_semiconductors": 36, "structure_from_the_learned_potential": {"lattice_angstrom": [[0.0, 7.121, 0.0], [-7.553, 0.0, 0.0], [-3.195, 1.927, 29.161]], "species": ["Ni", "Ni", "Si", "Si", "Si", "Si", "Ni", "Ni", "Ni", "Ni", "Ni", "Ni", "Ni", "Ni", "Si", "Si", "Si", "Ni", "Si", "C", "C", "C", "C", "C", "C", "C", "C", "C", "C", "C", "C", "C", "C", "C", "C", "C", "C", "C", "C", "C", "C", "C", "C", "C", "C", "C", "C", "C", "C", "C", "C", "C", "C", "C", "C", "C", "C", "C", "C", "C", "C", "C", "C", "C", "C", "C", "C", "C", "C", "C", "C", "C", "C", "C", "C", "C", "C", "C", "C", "C", "C", "C", "C", "C", "C", "C", "C", "C", "C", "C", "C", "C", "C", "C", "C", "C", "C", "C", "C", "C", "C", "C", "C", "C", "C", "C", "C", "C", "C", "C", "C", "C", "C", "C", "C", "C", "C", "C", "C", "C", "C", "C", "C", "C", "C", "C", "C", "C", "C", "C", "C", "C", "C", "C", "C", "C", "C", "C", "C", "C", "C", "C", "C", "C", "C", "C", "C", "C", "C", "C", "C", "C", "C", "C", "C", "C", "C", "C", "C", "C", "C", "C", "C", "C", "C", "C", "C", "C", "C", "C", "C", "C", "C", "C", "C", "Si", "Ni", "Ni", "Ni", "Ni", "Ni", "Ni", "Si", "Si", "Si", "Ni", "Ni", "Si", "Ni", "Ni", "Ni", "Ni", "Ni", "Ni", "Si", "Si", "Si", "Si", "Ni", "Ni", "Ni", "Ni", "Ni", "Ni", "Ni", "Ni", "Si", "Si", "Si", "Si", "Ni", "Ni", "Ni", "Ni", "Ni", "Ni"], "cartesian_positions_angstrom": [[-6.32, 6.018, -12.707], [-2.566, 5.962, -12.634], [-6.372, 1.202, -12.602], [-2.605, 1.216, -12.079], [-0.646, 4.683, -12.273], [-4.456, 4.724, -11.905], [-0.62, 2.432, -11.8], [-4.574, 2.433, -11.759], [-0.74, 7.026, -11.407], [-4.433, 7.021, -11.349], [-6.432, 4.082, -10.894], [-6.338, 1.269, -10.338], [-2.602, 3.033, -10.307], [-1.238, 4.913, -10.163], [-2.848, 6.31, -9.887], [-7.077, 6.212, -9.743], [-0.613, 2.232, -9.527], [-4.98, 5.55, -9.516], [-4.515, 2.193, -9.477], [-2.531, 3.627, -8.256], [-2.521, 0.113, -8.249], [-0.018, 3.557, -8.221], [-6.262, 4.392, -8.205], [-1.202, 0.913, -8.208], [-1.259, 4.437, -8.204], [-4.998, 3.551, -8.18], [-6.262, 0.849, -8.169], [-3.825, 0.915, -8.164], [-3.79, 4.452, -8.145], [-7.513, 7.122, -8.146], [-5.024, 7.101, -8.122], [-1.268, 5.367, -6.972], [-2.521, 6.261, -6.969], [-2.516, 2.661, -6.967], [-6.283, 1.802, -6.932], [-6.28, 5.318, -6.931], [-1.243, 1.79, -6.937], [-3.765, 5.358, -6.927], [-7.54, 6.206, -6.932], [-7.544, 2.685, -6.918], [-3.776, 1.787, -6.905], [-5.027, 6.208, -6.902], [-5.022, 2.665, -6.895], [-1.265, 4.462, -5.682], [-2.511, 0.006, -5.68], [-2.514, 3.562, -5.689], [-6.295, 0.882, -5.672], [-1.254, 0.896, -5.675], [-7.554, 3.575, -5.669], [-3.767, 4.458, -5.667], [-7.551, 7.109, -5.674], [-6.29, 4.447, -5.661], [-3.772, 0.894, -5.656], [-5.033, 3.559, -5.658], [-5.034, 7.116, -5.658], [-2.518, 6.23, -4.411], [-2.508, 2.675, -4.412], [-1.259, 5.346, -4.413], [-6.296, 1.777, -4.412], [-1.25, 1.781, -4.411], [-7.552, 6.235, -4.412], [-7.55, 2.682, -4.414], [-3.768, 1.782, -4.399], [-5.033, 2.67, -4.402], [-6.293, 5.343, -4.405], [-3.774, 5.338, -4.406], [-5.033, 6.232, -4.404], [0.0, 0.0, -3.147], [-1.259, 4.451, -3.147], [0.0, 3.561, -3.147], [-1.259, 0.89, -3.147], [-5.036, 0.0, -3.147], [-6.294, 4.451, -3.147], [-5.036, 3.561, -3.147], [-6.294, 0.89, -3.147], [-2.518, 0.0, -3.147], [-3.777, 4.451, -3.147], [-2.518, 3.561, -3.147], [-3.777, 0.89, -3.147], [-6.294, 1.78, -1.888], [0.0, 6.231, -1.888], [-6.294, 5.341, -1.888], [0.0, 2.67, -1.888], [-3.777, 1.78, -1.888], [-5.036, 6.231, -1.888], [-3.777, 5.341, -1.888], [-5.036, 2.67, -1.888], [-1.259, 1.78, -1.888], [-2.518, 6.231, -1.888], [-1.259, 5.341, -1.888], [-2.518, 2.67, -1.888], [-5.036, 3.561, -0.629], [-6.294, 0.89, -0.629], [-5.036, 0.0, -0.629], [-6.294, 4.451, -0.629], [-2.518, 3.561, -0.629], [-3.777, 0.89, -0.629], [-2.518, 0.0, -0.629], [-3.777, 4.451, -0.629], [0.0, 3.561, -0.629], [-1.259, 0.89, -0.629], [0.0, 0.0, -0.629], [-1.259, 4.451, -0.629], [-3.777, 5.341, 0.629], [-5.036, 2.67, 0.629], [-3.777, 1.78, 0.629], [-5.036, 6.231, 0.629], [-1.259, 5.341, 0.629], [-2.518, 2.67, 0.629], [-1.259, 1.78, 0.629], [-2.518, 6.231, 0.629], [-6.294, 5.341, 0.629], [-7.553, 2.67, 0.629], [-6.294, 1.78, 0.629], [-7.553, 6.231, 0.629], [-2.518, 0.0, 1.888], [-3.777, 4.451, 1.888], [-2.518, 3.561, 1.888], [-3.777, 0.89, 1.888], [0.0, 0.0, 1.888], [-1.259, 4.451, 1.888], [0.0, 3.561, 1.888], [-1.259, 0.89, 1.888], [-5.036, 0.0, 1.888], [-6.294, 4.451, 1.888], [-5.036, 3.561, 1.888], [-6.294, 0.89, 1.888], [-1.259, 1.78, 3.147], [-2.518, 6.231, 3.147], [-1.259, 5.341, 3.147], [-2.518, 2.67, 3.147], [-6.294, 1.78, 3.147], [-7.553, 6.231, 3.147], [-6.294, 5.341, 3.147], [-7.553, 2.67, 3.147], [-3.777, 1.78, 3.147], [-5.036, 6.231, 3.147], [-3.777, 5.341, 3.147], [-5.036, 2.67, 3.147], [-2.522, 0.01, 4.394], [-3.783, 4.454, 4.405], [-1.262, 0.889, 4.401], [-3.787, 0.896, 4.408], [-1.275, 4.444, 4.404], [-7.564, 3.569, 4.406], [-5.049, 0.008, 4.401], [-7.558, 7.116, 4.398], [-6.304, 0.892, 4.407], [-6.299, 4.444, 4.422], [-5.04, 3.564, 4.418], [-2.527, 3.557, 4.413], [-3.788, 5.37, 5.633], [-2.527, 6.237, 5.638], [-1.265, 5.334, 5.657], [-0.015, 6.193, 5.648], [-3.796, 1.796, 5.664], [-5.06, 6.244, 5.671], [-1.265, 1.788, 5.672], [-7.556, 2.676, 5.662], [-6.296, 5.347, 5.7], [-6.317, 1.795, 5.682], [-5.04, 2.672, 5.702], [-2.519, 2.655, 5.693], [-0.057, 7.106, 6.856], [-3.727, 4.49, 6.89], [-2.568, 0.027, 6.902], [-1.252, 0.838, 6.885], [-3.821, 0.899, 6.901], [-6.381, 0.833, 6.897], [-5.095, 0.044, 6.931], [-2.518, 3.604, 6.922], [-7.531, 3.55, 6.938], [-4.974, 3.619, 6.96], [-1.224, 4.411, 6.948], [-6.249, 4.4, 6.986], [-3.288, 5.842, 8.22], [-0.071, 1.949, 8.262], [-0.943, 5.87, 8.291], [-3.782, 2.243, 8.323], [-5.653, 5.995, 8.508], [-5.81, 3.559, 9.034], [-1.986, 3.754, 9.175], [-5.716, 1.268, 9.414], [-1.951, 1.406, 9.508], [-7.532, 4.805, 9.963], [-3.862, 7.157, 10.014], [-0.048, 0.122, 10.134], [-3.994, 4.593, 10.124], [-0.08, 2.606, 10.652], [-3.886, 2.438, 10.737], [-1.992, 5.601, 10.953], [-5.747, 5.651, 11.087], [-1.982, 0.927, 11.754], [-5.753, 0.97, 11.775], [-1.979, 3.298, 11.794], [-5.766, 3.314, 11.808], [-0.081, 6.881, 12.397], [-3.871, 6.853, 12.333], [-0.107, 4.55, 12.398], [-3.863, 4.513, 12.449], [-0.108, 2.08, 13.064], [-3.86, 2.042, 13.097], [-1.971, 6.117, 13.476], [-5.759, 6.122, 13.57], [-2.008, 3.633, 14.113], [-5.779, 3.661, 14.061], [-1.943, 1.323, 14.239], [-5.788, 1.338, 14.262], [-0.087, 4.845, 14.714], [-3.919, 4.87, 14.772], [-0.082, 0.048, 14.927], [-3.858, 0.124, 14.767], [-0.017, 2.591, 15.482], [-4.019, 2.612, 15.468], [-1.975, 5.457, 15.875], [-5.832, 5.357, 16.111]]}, "structure_relaxed_in_r2scan": {"lattice_angstrom": [[0.0, 7.121, 0.0], [-7.553, 0.0, 0.0], [-3.172, 2.035, 29.194]], "species": ["Ni", "Ni", "Si", "Si", "Si", "Si", "Ni", "Ni", "Ni", "Ni", "Ni", "Ni", "Ni", "Ni", "Si", "Si", "Si", "Ni", "Si", "C", "C", "C", "C", "C", "C", "C", "C", "C", "C", "C", "C", "C", "C", "C", "C", "C", "C", "C", "C", "C", "C", "C", "C", "C", "C", "C", "C", "C", "C", "C", "C", "C", "C", "C", "C", "C", "C", "C", "C", "C", "C", "C", "C", "C", "C", "C", "C", "C", "C", "C", "C", "C", "C", "C", "C", "C", "C", "C", "C", "C", "C", "C", "C", "C", "C", "C", "C", "C", "C", "C", "C", "C", "C", "C", "C", "C", "C", "C", "C", "C", "C", "C", "C", "C", "C", "C", "C", "C", "C", "C", "C", "C", "C", "C", "C", "C", "C", "C", "C", "C", "C", "C", "C", "C", "C", "C", "C", "C", "C", "C", "C", "C", "C", "C", "C", "C", "C", "C", "C", "C", "C", "C", "C", "C", "C", "C", "C", "C", "C", "C", "C", "C", "C", "C", "C", "C", "C", "C", "C", "C", "C", "C", "C", "C", "C", "C", "C", "C", "C", "C", "C", "C", "C", "C", "C", "Si", "Ni", "Ni", "Ni", "Ni", "Ni", "Ni", "Si", "Si", "Si", "Ni", "Ni", "Si", "Ni", "Ni", "Ni", "Ni", "Ni", "Ni", "Si", "Si", "Si", "Si", "Ni", "Ni", "Ni", "Ni", "Ni", "Ni", "Ni", "Ni", "Si", "Si", "Si", "Si", "Ni", "Ni", "Ni", "Ni", "Ni", "Ni"], "cartesian_positions_angstrom": [[-6.316, 5.97, -12.696], [-2.559, 5.939, -12.648], [-6.386, 1.144, -12.574], [-2.607, 1.187, -12.007], [-0.642, 4.666, -12.294], [-4.437, 4.713, -11.914], [-0.62, 2.428, -11.777], [-4.606, 2.429, -11.744], [-0.728, 6.983, -11.421], [-4.439, 7.024, -11.408], [-6.412, 4.079, -10.908], [-6.357, 1.191, -10.313], [-2.657, 3.007, -10.319], [-1.271, 4.826, -10.178], [-2.8, 6.356, -9.947], [-7.101, 6.132, -9.713], [-0.624, 2.232, -9.52], [-4.922, 5.523, -9.52], [-4.562, 2.178, -9.463], [-2.541, 3.643, -8.251], [-2.528, 0.113, -8.257], [-0.033, 3.559, -8.195], [-6.278, 4.394, -8.186], [-1.213, 0.906, -8.196], [-1.271, 4.427, -8.179], [-5.01, 3.539, -8.157], [-6.265, 0.823, -8.185], [-3.834, 0.906, -8.169], [-3.811, 4.448, -8.13], [-7.528, 7.111, -8.14], [-5.024, 7.091, -8.112], [-1.262, 5.365, -6.967], [-2.517, 6.257, -6.977], [-2.53, 2.659, -6.963], [-6.281, 1.783, -6.94], [-6.299, 5.318, -6.925], [-1.255, 1.788, -6.933], [-3.775, 5.359, -6.922], [-7.552, 6.224, -6.913], [-7.546, 2.664, -6.916], [-3.787, 1.78, -6.907], [-5.039, 6.203, -6.898], [-5.035, 2.663, -6.883], [-1.265, 4.452, -5.682], [-2.516, 0.008, -5.688], [-2.518, 3.565, -5.686], [-6.294, 0.883, -5.667], [-1.26, 0.892, -5.669], [-7.553, 3.561, -5.67], [-3.768, 4.453, -5.661], [-7.554, 7.118, -5.657], [-6.296, 4.444, -5.659], [-3.776, 0.887, -5.655], [-5.034, 3.563, -5.651], [-5.038, 7.116, -5.652], [-2.517, 6.235, -4.417], [-2.515, 2.667, -4.412], [-1.263, 5.344, -4.413], [-6.296, 1.783, -4.408], [-1.258, 1.78, -4.409], [-7.555, 6.229, -4.402], [-7.556, 2.673, -4.407], [-3.776, 1.781, -4.403], [-5.035, 2.672, -4.4], [-6.295, 5.34, -4.404], [-3.771, 5.342, -4.405], [-5.034, 6.228, -4.399], [0.0, 0.0, -3.147], [-1.259, 4.451, -3.147], [0.0, 3.561, -3.147], [-1.259, 0.89, -3.147], [-5.036, 0.0, -3.147], [-6.294, 4.451, -3.147], [-5.036, 3.561, -3.147], [-6.294, 0.89, -3.147], [-2.518, 0.0, -3.147], [-3.777, 4.451, -3.147], [-2.518, 3.561, -3.147], [-3.777, 0.89, -3.147], [-6.294, 1.78, -1.888], [0.0, 6.231, -1.888], [-6.294, 5.341, -1.888], [0.0, 2.67, -1.888], [-3.777, 1.78, -1.888], [-5.036, 6.231, -1.888], [-3.777, 5.341, -1.888], [-5.036, 2.67, -1.888], [-1.259, 1.78, -1.888], [-2.518, 6.231, -1.888], [-1.259, 5.341, -1.888], [-2.518, 2.67, -1.888], [-5.036, 3.561, -0.629], [-6.294, 0.89, -0.629], [-5.036, 0.0, -0.629], [-6.294, 4.451, -0.629], [-2.518, 3.561, -0.629], [-3.777, 0.89, -0.629], [-2.518, 0.0, -0.629], [-3.777, 4.451, -0.629], [0.0, 3.561, -0.629], [-1.259, 0.89, -0.629], [0.0, 0.0, -0.629], [-1.259, 4.451, -0.629], [-3.777, 5.341, 0.629], [-5.036, 2.67, 0.629], [-3.777, 1.78, 0.629], [-5.036, 6.231, 0.629], [-1.259, 5.341, 0.629], [-2.518, 2.67, 0.629], [-1.259, 1.78, 0.629], [-2.518, 6.231, 0.629], [-6.294, 5.341, 0.629], [-7.553, 2.67, 0.629], [-6.294, 1.78, 0.629], [-7.553, 6.231, 0.629], [-2.518, 0.0, 1.888], [-3.777, 4.451, 1.888], [-2.518, 3.561, 1.888], [-3.777, 0.89, 1.888], [0.0, 0.0, 1.888], [-1.259, 4.451, 1.888], [0.0, 3.561, 1.888], [-1.259, 0.89, 1.888], [-5.036, 0.0, 1.888], [-6.294, 4.451, 1.888], [-5.036, 3.561, 1.888], [-6.294, 0.89, 1.888], [-1.259, 1.78, 3.147], [-2.518, 6.231, 3.147], [-1.259, 5.341, 3.147], [-2.518, 2.67, 3.147], [-6.294, 1.78, 3.147], [-7.553, 6.231, 3.147], [-6.294, 5.341, 3.147], [-7.553, 2.67, 3.147], [-3.777, 1.78, 3.147], [-5.036, 6.231, 3.147], [-3.777, 5.341, 3.147], [-5.036, 2.67, 3.147], [-2.512, 0.007, 4.395], [-3.777, 4.456, 4.396], [-1.255, 0.89, 4.405], [-3.778, 0.893, 4.402], [-1.264, 4.443, 4.409], [-7.553, 3.565, 4.406], [-5.041, 0.007, 4.409], [-7.55, 7.115, 4.407], [-6.294, 0.892, 4.411], [-6.289, 4.445, 4.423], [-5.035, 3.564, 4.416], [-2.517, 3.56, 4.407], [-3.773, 5.365, 5.629], [-2.514, 6.238, 5.64], [-1.262, 5.324, 5.675], [-0.005, 6.18, 5.67], [-3.778, 1.79, 5.656], [-5.042, 6.241, 5.679], [-1.257, 1.789, 5.672], [-7.554, 2.672, 5.666], [-6.285, 5.342, 5.714], [-6.308, 1.792, 5.682], [-5.028, 2.663, 5.695], [-2.515, 2.664, 5.679], [-0.041, 7.108, 6.851], [-3.739, 4.484, 6.871], [-2.544, 0.031, 6.903], [-1.235, 0.854, 6.892], [-3.792, 0.927, 6.908], [-6.362, 0.837, 6.893], [-5.065, 0.059, 6.943], [-2.538, 3.586, 6.911], [-7.535, 3.536, 6.94], [-4.979, 3.614, 6.935], [-1.242, 4.396, 6.974], [-6.256, 4.368, 6.954], [-3.386, 5.872, 8.173], [-0.015, 1.935, 8.261], [-1.067, 6.003, 8.326], [-3.679, 2.327, 8.301], [-5.662, 6.169, 8.637], [-5.788, 3.618, 8.981], [-1.981, 3.835, 9.39], [-5.676, 1.357, 9.466], [-1.899, 1.454, 9.479], [-7.48, 4.932, 9.874], [-3.786, 7.256, 10.03], [-0.016, 0.192, 10.163], [-4.018, 4.705, 10.115], [-0.048, 2.717, 10.632], [-3.878, 2.547, 10.708], [-1.949, 5.71, 11.018], [-5.728, 5.754, 11.16], [-1.95, 1.041, 11.761], [-5.736, 1.086, 11.805], [-1.968, 3.388, 11.793], [-5.737, 3.415, 11.779], [-0.066, 6.961, 12.393], [-3.841, 6.947, 12.322], [-0.097, 4.63, 12.405], [-3.839, 4.621, 12.462], [-0.096, 2.143, 13.083], [-3.83, 2.123, 13.107], [-1.942, 6.26, 13.52], [-5.739, 6.28, 13.614], [-1.997, 3.736, 14.097], [-5.766, 3.778, 13.994], [-1.922, 1.453, 14.321], [-5.766, 1.488, 14.336], [-0.077, 4.978, 14.688], [-3.913, 4.999, 14.754], [-0.064, 0.174, 14.962], [-3.836, 0.254, 14.793], [0.035, 2.777, 15.489], [-4.03, 2.796, 15.493], [-1.98, 5.494, 15.905], [-5.827, 5.404, 16.114]]}}, {"contact_face": "(001)", "contact_strains_percent": [2.1, -3.7], "area_angstrom2": 35.9, "formula": "C96Ni36Si20", "electron_barrier_eV": 4.41, "hole_barrier_eV": 0.88, "interface_energy_J_per_m2": 4.28, "k_mesh": [6, 6, 1], "largest_force_eV_per_angstrom": 0.266, "relaxation_settled": true, "thickest_mixed_layer_angstrom": 0.0, "contact_atoms": 56, "contact_atoms_over_3.6_angstrom_from_the_semiconductors": 40, "structure_from_the_learned_potential": {"lattice_angstrom": [[5.035, 3.561, 0.0], [-5.035, 3.561, 0.0], [-4.138, 0.124, 32.4]], "species": ["Ni", "Ni", "Ni", "Ni", "Si", "Si", "Ni", "Ni", "Ni", "Ni", "Si", "Si", "C", "C", "C", "C", "C", "C", "C", "C", "C", "C", "C", "C", "C", "C", "C", "C", "C", "C", "C", "C", "C", "C", "C", "C", "C", "C", "C", "C", "C", "C", "C", "C", "C", "C", "C", "C", "C", "C", "C", "C", "C", "C", "C", "C", "C", "C", "C", "C", "C", "C", "C", "C", "C", "C", "C", "C", "C", "C", "C", "C", "C", "C", "C", "C", "C", "C", "C", "C", "C", "C", "C", "C", "C", "C", "C", "C", "C", "C", "C", "C", "C", "C", "C", "C", "C", "C", "C", "C", "C", "C", "C", "C", "C", "C", "C", "C", "Si", "Si", "Ni", "Ni", "Ni", "Ni", "Si", "Si", "Ni", "Ni", "Ni", "Ni", "Si", "Si", "Ni", "Ni", "Ni", "Ni", "Si", "Si", "Ni", "Ni", "Ni", "Ni", "Si", "Si", "Ni", "Ni", "Ni", "Ni", "Si", "Si", "Ni", "Ni", "Ni", "Ni", "Si", "Si", "Ni", "Ni", "Ni", "Ni", "Si", "Si"], "cartesian_positions_angstrom": [[1.124, 3.934, -11.144], [-3.912, 3.935, -11.144], [-1.414, 3.942, -10.504], [3.622, 3.942, -10.504], [2.314, 2.175, -9.916], [-2.72, 2.176, -9.916], [0.079, 2.159, -9.618], [0.08, 5.72, -9.619], [1.655, 4.038, -8.488], [-3.381, 4.038, -8.487], [4.163, 3.987, -8.286], [-0.873, 3.989, -8.285], [1.273, 5.37, -6.951], [1.274, 1.812, -6.948], [-0.023, 2.665, -6.922], [-2.52, 2.651, -6.926], [2.513, 2.651, -6.929], [-0.028, 6.22, -6.92], [-1.246, 1.775, -6.912], [-1.252, 5.333, -6.902], [1.265, 4.445, -5.679], [-2.522, 3.566, -5.674], [1.254, 0.89, -5.682], [2.522, 3.558, -5.68], [0.004, 3.565, -5.668], [-0.001, 0.006, -5.669], [-1.26, 4.442, -5.643], [3.77, 4.451, -5.645], [-2.52, 2.669, -4.402], [2.517, 2.67, -4.409], [0.002, 6.234, -4.405], [1.256, 5.337, -4.405], [1.261, 1.782, -4.417], [0.006, 2.671, -4.408], [-1.26, 5.342, -4.404], [-1.256, 1.782, -4.395], [-2.518, 3.561, -3.147], [1.259, 4.451, -3.147], [0.0, 0.0, -3.147], [-1.259, 4.451, -3.147], [0.0, 3.561, -3.147], [-1.259, 0.89, -3.147], [2.518, 3.561, -3.147], [1.259, 0.89, -3.147], [-1.259, 5.341, -1.888], [-2.518, 2.67, -1.888], [1.259, 1.78, -1.888], [0.0, 6.231, -1.888], [1.259, 5.341, -1.888], [0.0, 2.67, -1.888], [-1.259, 1.78, -1.888], [2.518, 2.67, -1.888], [0.0, 0.0, -0.629], [-1.259, 4.451, -0.629], [2.518, 3.561, -0.629], [1.259, 0.89, -0.629], [-2.518, 3.561, -0.629], [1.259, 4.451, -0.629], [0.0, 3.561, -0.629], [-1.259, 0.89, -0.629], [1.259, 1.78, 0.629], [0.0, 6.231, 0.629], [-1.259, 1.78, 0.629], [2.518, 2.67, 0.629], [-1.259, 5.341, 0.629], [-2.518, 2.67, 0.629], [1.259, 5.341, 0.629], [0.0, 2.67, 0.629], [2.518, 3.561, 1.888], [1.259, 0.89, 1.888], [0.0, 3.561, 1.888], [-1.259, 0.89, 1.888], [0.0, 0.0, 1.888], [-1.259, 4.451, 1.888], [-2.518, 3.561, 1.888], [1.259, 4.451, 1.888], [-1.259, 1.78, 3.147], [2.518, 2.67, 3.147], [1.259, 5.341, 3.147], [0.0, 2.67, 3.147], [1.259, 1.78, 3.147], [0.0, 6.231, 3.147], [-1.259, 5.341, 3.147], [-2.518, 2.67, 3.147], [3.775, 4.448, 4.395], [-1.259, 4.454, 4.403], [-2.518, 3.562, 4.404], [-3.777, 4.451, 4.407], [2.512, 3.561, 4.404], [-5.035, 3.558, 4.408], [1.258, 4.452, 4.41], [-0.002, 3.566, 4.41], [-1.26, 5.344, 5.649], [-1.253, 1.783, 5.642], [-2.519, 2.664, 5.662], [2.513, 2.667, 5.664], [-0.002, 6.222, 5.685], [-0.001, 2.674, 5.681], [1.256, 1.782, 5.687], [1.26, 5.343, 5.681], [-1.265, 4.457, 6.908], [-2.486, 3.566, 6.918], [3.767, 4.453, 6.904], [2.541, 3.565, 6.922], [0.009, 3.583, 6.932], [0.008, 0.017, 6.938], [1.243, 4.42, 6.945], [-3.79, 4.413, 6.954], [-1.692, 5.794, 8.283], [-1.692, 2.232, 8.281], [0.825, 2.189, 8.494], [0.826, 5.748, 8.495], [2.393, 4.072, 9.62], [-2.642, 4.071, 9.62], [0.161, 4.046, 9.921], [0.161, 0.485, 9.921], [-1.15, 5.842, 10.505], [-1.15, 2.281, 10.504], [1.351, 2.289, 11.148], [1.351, 5.85, 11.148], [-2.376, 4.063, 11.865], [2.659, 4.063, 11.865], [-0.065, 0.506, 12.203], [-0.065, 4.066, 12.203], [-1.661, 5.844, 13.084], [-1.661, 2.283, 13.084], [0.648, 2.285, 13.444], [0.648, 5.846, 13.444], [-3.1, 4.064, 14.146], [1.935, 4.064, 14.146], [-0.584, 0.503, 14.718], [-0.584, 4.064, 14.718], [3.169, 2.284, 15.4], [-1.866, 2.284, 15.4], [0.867, 2.283, 15.748], [0.867, 5.843, 15.748], [-2.528, 4.064, 16.657], [2.508, 4.064, 16.657], [0.206, 0.503, 17.004], [0.206, 4.063, 17.004], [-1.078, 5.844, 17.688], [-1.078, 2.284, 17.688], [1.441, 2.284, 18.258], [1.441, 5.844, 18.258], [-2.304, 4.062, 18.959], [2.731, 4.062, 18.959], [0.002, 0.503, 19.321], [0.002, 4.064, 19.32], [-1.596, 5.841, 20.203], [-1.596, 2.28, 20.203], [0.72, 2.284, 20.537], [0.72, 5.844, 20.537]]}, "structure_relaxed_in_r2scan": {"lattice_angstrom": [[5.035, 3.561, 0.0], [-5.035, 3.561, 0.0], [-4.163, 0.195, 32.309]], "species": ["Ni", "Ni", "Ni", "Ni", "Si", "Si", "Ni", "Ni", "Ni", "Ni", "Si", "Si", "C", "C", "C", "C", "C", "C", "C", "C", "C", "C", "C", "C", "C", "C", "C", "C", "C", "C", "C", "C", "C", "C", "C", "C", "C", "C", "C", "C", "C", "C", "C", "C", "C", "C", "C", "C", "C", "C", "C", "C", "C", "C", "C", "C", "C", "C", "C", "C", "C", "C", "C", "C", "C", "C", "C", "C", "C", "C", "C", "C", "C", "C", "C", "C", "C", "C", "C", "C", "C", "C", "C", "C", "C", "C", "C", "C", "C", "C", "C", "C", "C", "C", "C", "C", "C", "C", "C", "C", "C", "C", "C", "C", "C", "C", "C", "C", "Si", "Si", "Ni", "Ni", "Ni", "Ni", "Si", "Si", "Ni", "Ni", "Ni", "Ni", "Si", "Si", "Ni", "Ni", "Ni", "Ni", "Si", "Si", "Ni", "Ni", "Ni", "Ni", "Si", "Si", "Ni", "Ni", "Ni", "Ni", "Si", "Si", "Ni", "Ni", "Ni", "Ni", "Si", "Si", "Ni", "Ni", "Ni", "Ni", "Si", "Si"], "cartesian_positions_angstrom": [[1.098, 3.883, -11.129], [-3.937, 3.883, -11.129], [-1.435, 3.901, -10.484], [3.6, 3.901, -10.484], [2.292, 2.135, -9.89], [-2.743, 2.134, -9.89], [0.065, 2.125, -9.562], [0.066, 5.686, -9.562], [1.657, 4.01, -8.499], [-3.377, 4.009, -8.5], [4.124, 3.973, -8.26], [-0.911, 3.974, -8.26], [1.276, 5.378, -6.97], [1.274, 1.812, -6.969], [-0.023, 2.669, -6.926], [-2.509, 2.655, -6.934], [2.522, 2.654, -6.933], [-0.026, 6.228, -6.927], [-1.246, 1.777, -6.902], [-1.25, 5.338, -6.903], [1.262, 4.454, -5.691], [-2.512, 3.563, -5.674], [1.268, 0.892, -5.689], [2.519, 3.566, -5.677], [0.005, 3.569, -5.664], [0.007, 0.011, -5.668], [-1.259, 4.452, -5.647], [3.776, 4.449, -5.648], [-2.515, 2.671, -4.406], [2.515, 2.672, -4.41], [0.004, 6.236, -4.409], [1.261, 5.349, -4.412], [1.257, 1.787, -4.413], [0.002, 2.674, -4.406], [-1.259, 5.347, -4.401], [-1.257, 1.782, -4.402], [-2.518, 3.561, -3.147], [1.259, 4.451, -3.147], [0.0, 0.0, -3.147], [-1.259, 4.451, -3.147], [0.0, 3.561, -3.147], [-1.259, 0.89, -3.147], [2.518, 3.561, -3.147], [1.259, 0.89, -3.147], [-1.259, 5.341, -1.888], [-2.518, 2.67, -1.888], [1.259, 1.78, -1.888], [0.0, 6.231, -1.888], [1.259, 5.341, -1.888], [0.0, 2.67, -1.888], [-1.259, 1.78, -1.888], [2.518, 2.67, -1.888], [0.0, 0.0, -0.629], [-1.259, 4.451, -0.629], [2.518, 3.561, -0.629], [1.259, 0.89, -0.629], [-2.518, 3.561, -0.629], [1.259, 4.451, -0.629], [0.0, 3.561, -0.629], [-1.259, 0.89, -0.629], [1.259, 1.78, 0.629], [0.0, 6.231, 0.629], [-1.259, 1.78, 0.629], [2.518, 2.67, 0.629], [-1.259, 5.341, 0.629], [-2.518, 2.67, 0.629], [1.259, 5.341, 0.629], [0.0, 2.67, 0.629], [2.518, 3.561, 1.888], [1.259, 0.89, 1.888], [0.0, 3.561, 1.888], [-1.259, 0.89, 1.888], [0.0, 0.0, 1.888], [-1.259, 4.451, 1.888], [-2.518, 3.561, 1.888], [1.259, 4.451, 1.888], [-1.259, 1.78, 3.147], [2.518, 2.67, 3.147], [1.259, 5.341, 3.147], [0.0, 2.67, 3.147], [1.259, 1.78, 3.147], [0.0, 6.231, 3.147], [-1.259, 5.341, 3.147], [-2.518, 2.67, 3.147], [3.773, 4.443, 4.402], [-1.261, 4.446, 4.401], [-2.52, 3.557, 4.406], [-3.779, 4.441, 4.413], [2.51, 3.554, 4.408], [-5.037, 3.556, 4.41], [1.252, 4.442, 4.416], [-0.005, 3.555, 4.412], [-1.26, 5.339, 5.647], [-1.26, 1.776, 5.65], [-2.525, 2.658, 5.662], [2.511, 2.659, 5.667], [-0.004, 6.222, 5.679], [-0.002, 2.657, 5.677], [1.256, 1.775, 5.689], [1.253, 5.334, 5.695], [-1.269, 4.452, 6.903], [-2.49, 3.557, 6.925], [3.766, 4.45, 6.906], [2.543, 3.559, 6.927], [-0.006, 3.572, 6.931], [-0.001, 0.018, 6.933], [1.243, 4.411, 6.973], [-3.786, 4.416, 6.97], [-1.63, 5.806, 8.265], [-1.629, 2.245, 8.265], [0.842, 2.209, 8.51], [0.841, 5.77, 8.509], [2.432, 4.088, 9.569], [-2.604, 4.088, 9.57], [0.204, 4.075, 9.895], [0.203, 0.515, 9.895], [-1.104, 5.868, 10.492], [-1.104, 2.307, 10.492], [1.398, 2.322, 11.137], [1.398, 5.883, 11.137], [-2.32, 4.095, 11.805], [2.716, 4.095, 11.804], [-0.023, 0.542, 12.183], [-0.023, 4.103, 12.183], [-1.683, 5.875, 13.035], [-1.683, 2.314, 13.035], [0.604, 2.315, 13.434], [0.604, 5.876, 13.433], [-3.125, 4.095, 14.086], [1.91, 4.095, 14.086], [-0.604, 0.528, 14.704], [-0.604, 4.088, 14.704], [3.129, 2.306, 15.34], [-1.906, 2.306, 15.34], [0.847, 2.307, 15.723], [0.847, 5.868, 15.723], [-2.514, 4.082, 16.599], [2.521, 4.082, 16.599], [0.239, 0.523, 16.982], [0.239, 4.084, 16.982], [-1.063, 5.862, 17.618], [-1.063, 2.302, 17.618], [1.458, 2.297, 18.236], [1.458, 5.857, 18.236], [-2.271, 4.078, 18.887], [2.765, 4.078, 18.887], [0.015, 0.519, 19.285], [0.015, 4.08, 19.285], [-1.644, 5.853, 20.136], [-1.643, 2.292, 20.135], [0.652, 2.302, 20.515], [0.652, 5.862, 20.515]]}}], "notes_on_the_results": {"notes": ["the search could add or remove atoms at the chemical potentials given, as if from a reservoir, and the interface energy includes what that gained; had the two crystals been their only source, with pure elements left over, the same cells would give 4.56 J/m², or less if those elements reacted in turn"]}, "run_times": ["structure search with the learned potential PET-MAD, 4 runs (148 to 244 atoms): 988 to 2,247 s each on 16 vCPUs (AMD EPYC, Intel Xeon).", "r²SCAN relaxation in our DFT code, 3 runs (148 to 216 atoms): 99 to 439 s each on 16 vCPUs (AMD EPYC, Intel Xeon).", "r²SCAN single point in our DFT code (148 atoms): 399 s on 16 vCPUs (AMD EPYC).", "r²SCAN single point in our DFT code, 2 runs (152 to 216 atoms): 146 to 188 s each on 16 vCPUs (AMD EPYC)."]}